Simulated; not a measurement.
{"formula": "PdPtAuTe4", "space_group": "Imma", "property": "plasma frequency and Fermi velocity", "method": {"name": "r²SCAN+rVV10", "program": "The DFT code and BoltzTraP2 26.3.1", "known_error": "In our tests on 28 metals, its plasma frequencies missed the measured ones by 13% in the median and were mostly too high, most of all in the magnets Fe and FeSn, at 1.7 and 2.6 times the measured."}, "notes": ["BoltzTraP2 interpolated the bands from 677 irreducible k-points. The sums over the Fermi surface are at 300 K, without spin–orbit coupling. The plasma frequency is Drude's, unscreened. All electrons are taken to have one mean free path λ, which isn't calculated. Correlations that make electrons heavier are left out."], "structure": {"cell": {"a": 7.933, "b": 8.066, "c": 11.467}, "sites": [["Pd", "4c", 0.25, 0.25, 0.25], ["Pt", "4a", 0, 0, 0], ["Au", "4e", 0, 0.25, 0.6312], ["Te", "8h", 0, 0.024, 0.2346], ["Te", "8i", 0.226, 0.25, 0.0132]], "relaxed_in": "r²SCAN+rVV10", "starting_structure": "a calculated one from the Alexandria database"}, "values": {"plasma_frequency_eV": 2.48, "rms_fermi_velocity_1e5_m_per_s": 4.13, "resistivity_times_mean_free_path_1e-16_ohm_m2": 35.8, "lowest_plasma_frequency_eV": 2.34, "highest_plasma_frequency_eV": 2.58, "resistivity_times_mean_free_path_along_best_axis_1e-16_ohm_m2": 32.6, "resistivity_times_mean_free_path_along_worst_axis_1e-16_ohm_m2": 41.4}, "ground_state": {"method": "r²SCAN+rVV10", "program": "dft", "energy_above_hull_meV_per_atom": 67, "magnetic_order": "none"}, "notes_on_the_results": {"notes": ["The plasma frequency is 2.58 eV along a, 2.52 along c and 2.34 along b, with a root mean square of 2.48. On their own k-mesh, these sums have 0.36 states per eV and atom at the Fermi level.", "The resistivity times λ is 32.6 × 10⁻¹⁶ Ω m² along a, 34.4 along c and 41.4 along b, with a harmonic mean of 35.8."]}, "run_times": {"this_property": ["r²SCAN+rVV10 single point with band energies, 7 runs (14 atoms, 5×5×5 k-mesh): from 15 s (bands at 38 k-points) to 46 s (bands at 677 k-points) on 16 vCPUs, summing to 3.7 min.", "BoltzTraP2, band interpolation and Boltzmann transport, 4 runs (14 atoms): from 3 s (8 bands, 38 irreducible k-points) to 4 s (9 bands, 677 irreducible k-points) on 4 vCPUs (AMD EPYC), summing to 13 s.", "Together these used 60 vCPU-minutes."]}}